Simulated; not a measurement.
{"formula": "SiP2O7", "space_group": "P2_1/c", "property": "surface energy and band edges", "of": {"face": "(0 0 1)", "termination": "O, with P at 0.70 Å beneath it as cut"}, "method": {"name": "r²SCAN on a slab, with HSE06 for the band edges that are marked so", "program": "dft", "known_error": "In our tests on ten faces, ionisation energies were on average 0.4 eV off in HSE06 and 0.8 in r²SCAN, and up to 1.1 and 1.7 too low (MgO), and seven faces' affinities 0.3 and 0.4 eV off on average, and up to 0.9 and 1.2; the surface energy is untested."}, "notes": ["The band edges are the crystal's own, and leave out the face's states in the gap.", "The cut breaks 6.7 P–O (1.51 Å) bonds per nm², for the two new faces together.", "The slab is bare and stoichiometric. A learned potential (PET-OMat) chose its cut and starting positions, from which r²SCAN relaxed it, with its middle held. A reconstruction may have been missed.", "The remaining notes are on the crystal's structure and ground state.", "The gap in r²SCAN is typically 20 to 30% too narrow, by our tests."], "caution": "Some of these results are doubtful; see the notes after them.", "values": {"surface_energy_J_per_m2": 0.81, "ionisation_energy_eV": 11.16, "electron_affinity_eV": 4.15, "ionisation_energy_hse06_eV": 12.08, "electron_affinity_hse06_eV": 3.83, "gap_at_face_eV": 5.3, "filled_surface_states_above_valence_top_eV": 1.72, "tensile_surface_stress_averaged_over_directions_N_per_m": 2.0, "outer_atoms_move_out_from_slab_middle_A": {"O": 0.8}}, "structure": {"cell": {"a": 4.743, "b": 6.336, "c": 14.761, "beta": 90.08}, "sites": [["Si", "4e", 0.2501, 0.0827, 0.1352], ["P", "4e", 0.2544, 0.1912, 0.9274], ["P", "4e", 0.2616, 0.6057, 0.8316], ["O", "4e", 0.048, 0.7415, 0.3685], ["O", "4e", 0.0506, 0.634, 0.5913], ["O", "4e", 0.1631, 0.0071, 0.2472], ["O", "4e", 0.2879, 0.0634, 0.4107], ["O", "4e", 0.339, 0.1678, 0.0253], ["O", "4e", 0.4509, 0.2049, 0.6796], ["O", "4e", 0.4552, 0.0821, 0.863]], "relaxed_in": "r²SCAN", "starting_structure": "a measured one from the Crystallography Open Database", "slab": {"atoms": 80, "thickness_A": 29.5, "surface_cell": {"a": 4.74, "b": 6.34, "gamma": 90.0}}}, "ground_state": {"method": "r²SCAN", "program": "dft", "energy_above_hull_meV_per_atom": 0, "magnetic_order": "none"}, "notes_on_the_results": {"notes": ["Relaxing forms new P–O bonds of 1.44 Å in place of severed ones.", "It moves O atoms by up to 2.5 Å, so the values are of a face that has rearranged, and may no longer end as it was cut.", "The face's states suggest that broken P–O bonds are left dangling, and a face that rebonds can have a far lower energy and other band edges.", "The gap is wider than any in our tests, so the band edges may be off by more than in those.", "Another cut of this face gives 0.86 J/m²."]}, "run_times": {"this_property": ["The learned potential PET-OMat, first guess at the structure, which DFT may not use (40 atoms): 11 s on 4 vCPUs (AMD EPYC).", "The learned potential PET-OMat, screening and relaxations of candidate slabs, 4 runs: from 3.9 min (at most 128 atoms, 1 face) to 15 min (at most 128 atoms, 12 faces) on 16 vCPUs, summing to 34 min.", "r²SCAN relaxation in a fixed cell, 8 runs (cell with vacuum): from 21 s (40 atoms, 12 k-points, 5 steps) to 2.2 min (120 atoms, 6 k-points, 6 steps) on 16 vCPUs, summing to 8.4 min.", "r²SCAN single point, 13 runs: from 7 s (40 atoms, 20 k-points, cell with vacuum) to 3.2 min (200 atoms, 6 k-points, cell with vacuum) on 16 vCPUs, summing to 12 min.", "r²SCAN single point, 2 runs (40 atoms, 6 k-points, cell with vacuum): 29 to 31 s each on 4 vCPUs (Intel Xeon).", "r²SCAN single point with band energies, 4 runs (cell with vacuum): from 31 s (80 atoms, 20 k-points, bands at 29 k-points) to 5.0 min (200 atoms, 6 k-points, bands at 17 k-points) on 16 vCPUs, summing to 11 min.", "r²SCAN single point with band energies, 2 runs (40 atoms, 18 k-points, bands at 1 k-point): 20 s each on 4 vCPUs (Intel Xeon).", "HSE06 single point with band energies (40 atoms, 18 k-points, bands at 2 k-points): 15 s on 16 vCPUs (AMD EPYC).", "HSE06 single point, 4 runs (cell with vacuum): from 39 s (40 atoms, 6 k-points) to 2.2 min (120 atoms, 2 k-points) on 16 vCPUs (Intel Xeon), summing to 5.4 min.", "Together these used 19 vCPU-hours.", "These runs were for 4 cuts of its faces together."]}}